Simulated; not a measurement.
{"formula": "C3H5N5O", "space_group": "P2_1/c", "property": "orbital make-up of the electronic states", "method": {"name": "r²SCAN+rVV10, with Löwdin's projections of the states", "program": "our DFT code", "known_error": "In our tests on 61 crystals, our DFT code and VASP agreed within 0.05 eV on a centre and 1 point on a share nine times in ten, but another choice of orbitals often changes a share by 10 to 60% of itself, and typically moves a centre by 0.1 eV, or by 0.3 for an early metal's d and 0.7 for a metal's p."}, "notes": ["Our DFT code projects the states on free atoms' orbitals, made orthogonal by Löwdin's method, and our own script averages over energy, so counts and shares are approximate.", "A shell's centre is the mean energy of the middle 80% of its filled states, over all its element's atoms, and its marks are the means around their 10% and 90% points. Its count includes its share of the bonds, so a formally empty shell has one too.", "Energies are from the valence-band top, and states are counted down to −12 eV. A shell may have gaps between its marks, so its centre is a mean and needn't be a level. Weight in a distant band can pull a mark far out, and the centre too.", "The shares of the highest filled and the lowest empty state are means over any states that are degenerate with them. Those within 0.3 eV can differ, since a flatter band nearby can outweigh that state.", "The rest of the states lies in shells that aren't named, such as most elements' outer s, or in no orbital, as between the atoms.", "The remaining notes are on the crystal's structure and ground state.", "In a crystal of molecules, the gap in r²SCAN+rVV10 was typically 35 to 45% narrower than by G₀W₀ in our tests."], "caution": "Some of these results are doubtful; see the notes after them.", "structure": {"cell": {"a": 4.714, "b": 9.59, "c": 11.639, "beta": 106.87}, "sites": [["C", "4e", 0.1998, 0.2257, 0.3736], ["C", "4e", 0.261, 0.5115, 0.871], ["C", "4e", 0.2645, 0.7336, 0.3883], ["H", "4e", 0.0995, 0.1506, 0.0759], ["H", "4e", 0.0454, 0.6221, 0.9673], ["H", "4e", 0.1531, 0.5314, 0.3951], ["H", "4e", 0.4784, 0.0793, 0.2618], ["H", "4e", 0.5163, 0.6014, 0.779], ["O", "4e", 0.4762, 0.715, 0.3467], ["N", "4e", 0.1029, 0.6307, 0.414], ["N", "4e", 0.1415, 0.1017, 0.4055], ["N", "4e", 0.1839, 0.6334, 0.9142], ["N", "4e", 0.2352, 0.1575, 0.8525], ["N", "4e", 0.4381, 0.5101, 0.8019]], "relaxed_in": "r²SCAN+rVV10", "starting_structure": "a measured one from the Crystallography Open Database"}, "values": {"filled_shells": {"C 2p": {"electrons_per_atom": 1.8, "centre_eV": -5.64, "lower_mark_eV": -9.3, "upper_mark_eV": -2.9}, "H 1s": {"electrons_per_atom": 0.5, "centre_eV": -7.88, "lower_mark_eV": -10.0, "upper_mark_eV": -5.4}, "O 2p": {"electrons_per_atom": 4.7, "centre_eV": -3.12, "lower_mark_eV": -7.0, "upper_mark_eV": -1.1}, "N 2p": {"electrons_per_atom": 3.8, "centre_eV": -4.43, "lower_mark_eV": -9.3, "upper_mark_eV": -0.7}}, "shares_within_0.3_eV_of_the_valence_band_top_percent": {"N 2p": 95, "C 2p": 2, "O 2p": 1, "the rest": 1}, "shares_within_0.3_eV_of_the_conduction_band_bottom_percent": {"C 2p": 51, "N 2p": 35, "O 2p": 6, "H 1s": 1, "the rest": 7}, "shares_of_the_highest_filled_state_percent": {"N 2p": 96, "C 2p": 2, "O 2p": 1, "the rest": 1}, "shares_of_the_lowest_empty_state_percent": {"C 2p": 52, "N 2p": 32, "O 2p": 6, "H 1s": 1, "the rest": 9}}, "ground_state": {"method": "r²SCAN+rVV10", "program": "our DFT code", "energy_above_hull_meV_per_atom": 77, "magnetic_order": "none"}, "notes_on_the_results": {"notes": ["What a shell has below the lowest energy that is counted, as in the 2s bands of N, O and F, is left out, so its count can be short. That limit may run through a band here, so the marks and centres of H 1s may depend on it.", "The remaining notes are on the crystal's structure and ground state.", "Its volume ends 5% smaller than in the measured structure from which it began. The calculation leaves out thermal and zero-point expansion."]}, "run_times": {"this_property": ["Our DFT code, r²SCAN+rVV10 single point with density of states (56 atoms, 54 k-points, 360-point k-mesh for the density of states): 81 s on 16 vCPUs (AMD EPYC)."]}}